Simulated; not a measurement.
{"formula": "Na2Ti6O13", "space_group": "C2/m", "property": "lattice thermal conductivity", "of": {"temperature_K": 600}, "method": {"name": "the phonons' Boltzmann equation with three-phonon, four-phonon and isotope scattering, and wave-like tunnelling between branches, on forces from r²SCAN", "program": "The DFT code, phono3py 4.13 and FourPhonon 1.3, with our own scripts for the force constants", "known_error": "In our tests near 300 K, some in PBEsol, crystals that were too anharmonic for this method or had imaginary modes came out at 0.3 to 4 times the measured value."}, "notes": ["An element's sites are numbered in the order in which the structure lists them.", "Wavevectors q are in the reciprocal axes of the conventional cell.", "The remaining notes are on the crystal's structure and ground state.", "In a wide-gap oxide of Ti, V, Nb, Ta, Mo or W, the gap in r²SCAN is typically 0 to 15% below the measured edge of absorption, by our tests."], "caution": "Some of these results are doubtful; see the notes after them.", "structure": {"cell": {"a": 15.103, "b": 3.727, "c": 9.204, "beta": 98.97}, "sites": [["Na", "4i", 0.4618, 0, 0.2667], ["Ti", "4i", 0.1148, 0, 0.0956], ["Ti", "4i", 0.1655, 0, 0.4356], ["Ti", "4i", 0.227, 0, 0.7696], ["O", "2a", 0, 0, 0], ["O", "4i", 0.0699, 0, 0.2917], ["O", "4i", 0.1262, 0, 0.6141], ["O", "4i", 0.1625, 0, 0.9127], ["O", "4i", 0.2407, 0, 0.2464], ["O", "4i", 0.2974, 0, 0.571], ["O", "4i", 0.3557, 0, 0.8819]], "relaxed_in": "r²SCAN", "starting_structure": "a measured one from the Crystallography Open Database"}, "values": {"conductivity_W_per_m_K": null}, "ground_state": {"method": "r²SCAN", "program": "dft", "energy_above_hull_meV_per_atom": 0, "magnetic_order": "none"}, "notes_on_the_results": {"notes": ["The conductivity isn't settled, since at 600 K the calculated widths of its phonons are on average 16.9% of their frequencies, counting none as over 100%, and we trust this perturbation theory only up to 8%. Without four-phonon scattering, whose calculated rates are unsure once they are so high, the mean width would be 10.9%. The fitted force constants give no imaginary phonon.", "The solution itself came to 1.67 W/(m K), as a mean over directions. That and the figures below may be far off, and count as no values. In our tests, crystals that were too anharmonic mostly came out at 0.4 to 0.9 times their measured conductivities, but CuI at 4 times. The force constants were fitted to the forces in 70 randomly displaced supercells, with Born charges found by perturbation theory with r²SCAN.", "By direction, the solution came to 1.20 W/(m K) along a, 1.98 along b and 1.81 along c.", "The heat capacity is 3.13 MJ/(m³ K). In displacements as large as classical thermal motion's, the cubic forces are 21% of the harmonic ones. The strongest bonds set that figure, which says little of a loosely held atom. Over all the modes, most of which carry little heat, the phonons' widths are on average 16.9% of their frequencies, and would be 10.9% without four-phonon scattering. Four-phonon collisions make 27% of the scattering of those that carry the heat.", "Half of the heat is carried by phonons below 226 cm⁻¹, and nine tenths below 605, in a spectrum that reaches 1006. Half is carried by free paths of over 0.51 nm, in modes that hold 7.0% of the heat capacity. Half is carried by phonons that are faster than 2.8 km/s, and half by those that live longer than 0.19 ps. These medians follow whichever modes still carry the heat, so more scattering can raise them.", "By frequency, in steps of 100 cm⁻¹ from zero, the shares of the heat are 32, 15, 12, 19, 7, 5, 4 and 3%, with 4% above 800. By branch, counted from the lowest at each wavevector, the first 6 carry 5, 15, 8, 4, 1 and 0%, and the other 57 together 67%.", "These are the 8 modes with the largest shares of the heat on this mesh of 330 wavevectors, each with its number of equivalent wavevectors, its frequency, speed and lifetime, and their joint share: branch 2 at q = (0, 0, 1/5), ×2, 29 cm⁻¹, 3.9 km/s, 11 ps, 5.0%; branch 3 at q = (1/3, 0, 0), ×2, 50 cm⁻¹, 6.5 km/s, 2.2 ps, 2.8%; branch 2 at q = (1/3, 0, 0), ×2, 25 cm⁻¹, 3.6 km/s, 4.2 ps, 1.6%; branch 2 at q = (1/3, 1/11, 0), ×4, 41 cm⁻¹, 4.2 km/s, 1.5 ps, 1.4%; branch 4 at q = (0, 1/11, 0), ×2, 67 cm⁻¹, 7.5 km/s, 0.73 ps, 1.4%; branch 2 at q = (0, 1/11, 0), ×2, 29 cm⁻¹, 3.5 km/s, 3.2 ps, 1.3%; branch 1 at q = (0, 0, 1/5), ×2, 23 cm⁻¹, 3.0 km/s, 4.8 ps, 1.3%; branch 3 at q = (1/3, 0, −1/5), ×2, 63 cm⁻¹, 6.1 km/s, 0.84 ps, 0.9%. The modes nearest Γ also stand for the longer waves that the mesh misses, so their shares, and those of the lowest frequencies, depend on the mesh. The four-phonon rates are sampled at random, so the lifetime and share of a mode that is scattered mostly that way can be far off.", "It would be 17% higher without four-phonon scattering, the same with one isotope of each element, and the same by relaxation times, which treat every collision as resisting the flow. Tunnelling between modes gives 66% of it, or 1.1 W/(m K), which is left out of the shares of the heat above. Our own correction for the longest sound waves, which phono3py's mesh samples poorly, gives 3% of the conductivity. In grains of 100 nm, whose walls scatter every phonon, it is 1.65 W/(m K), or 99% as much. That includes 1.1 W/(m K) of tunnelling, which was calculated again with the walls' scattering added to the modes' widths. Of the heat in those grains, tunnelling aside, half is carried below 255 cm⁻¹ and nine tenths below 612, and the lowest three branches carry 25%. With tunnelling, the conductivity within such a grain is 1.18 W/(m K) along a, 1.97 along b and 1.77 along c. Tunnelling isn't calculated again for the mean values without four-phonon scattering and with one isotope of each element, but is held at 1.1 W/(m K).", "By the fitted force constants, the lowest optical mode at Γ is 60 cm⁻¹, moving the atoms mostly along c, with 89% of its kinetic energy on Na; and the lowest mode of the waves that double the cell, at the zone-boundary point q = (1, 0, 0), is 27 cm⁻¹, moving the atoms mostly along b, with 48% of its kinetic energy on Ti (20% on Ti2 and 16% on Ti3), 42% on O and 10% on Na. Under 40 cm⁻¹ the fit can be off by tens of cm⁻¹, and can hide a weak instability. A mode can be low because its atoms are heavy, so these shares needn't show which atom is held most loosely.", "At 600 K its phonons are strongly damped. Heat then also shifts their frequencies, which is left out, and can change the value by a third or more.", "A separate calculation of its harmonic spectrum, by frozen waves, found no imaginary mode at its own wavevectors."]}, "run_times": {"this_property": ["Drawing of randomly displaced supercells: 2 s on 4 vCPUs (AMD EPYC).", "r²SCAN single point, 74 runs: from 8 s (105 atoms, 2 k-points) to 44 s (105 atoms, 8 k-points) on 16 vCPUs, summing to 16 min.", "r²SCAN DFPT permittivity and Born charges with their ground state (21 atoms, 48 k-points, further k-points of its own for the field's response): 21 s on 16 vCPUs (AMD EPYC).", "phono3py and FourPhonon, phonon Boltzmann transport with three-phonon scattering and randomly sampled four-phonon processes, after a fit of force constants to given forces (21 atoms, 330 three-phonon q-points): 20 min on 16 vCPUs (AMD EPYC).", "Together these used 9.8 vCPU-hours."]}}